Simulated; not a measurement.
{"formula": "Bi2ZnO4", "space_group": "P4_2/mbc", "property": "relaxed structure and formation energy", "method": {"name": "r²SCAN", "program": "dft", "known_error": "On oxides and halides in our tests, it missed measured formation enthalpies by 0.07 eV per atom and volumes by 1% on average. Its competing phases and elements may have used any of our builds. Put on one zero, their energies agreed within 0.13 meV per atom in nine of ten, but about one magnetic run in fifty ended in another state."}, "notes": ["A learned potential took the relaxation's first steps, and DFT finished it. No distortion of lower symmetry was looked for, except any that an order of spins or orbitals brings, so the crystal may be unstable against one.", "The values with spin–orbit coupling rest on a further run, with no atom moved. All the others leave it out. In our tests on four compounds of Pb, formation energies lay 0.12 eV per atom below measured enthalpies on average without the coupling, and 0.03 below with it.", "The hull is built from a list of measured and predicted phases of these elements, in the same method. Most of those were relaxed by a learned potential and then loosely by DFT, which in a few left the potential's cell as it was.", "Without spin–orbit coupling, which lowers free atoms of Tl, Pb, Bi and Po, the cohesive energy is too high.", "A label such as O1 counts that element's sites, in the structure's order.", "The formation energy is relative to rhombohedral Bi, hcp Zn and O₂ molecules."], "values": {"formation_energy_eV_per_atom": -1.336, "energy_above_hull_meV_per_atom": 49, "cohesive_energy_eV_per_atom": 3.82, "band_gap_eV": 2.64, "gap_is_direct": false, "least_direct_gap_eV": 2.66, "density_g_per_cm3": 8.03, "volume_Å3_per_atom": 16.17, "magnetic_order": "none", "formation_energy_with_spin_orbit_eV_per_atom": -1.23, "band_gap_with_spin_orbit_eV": 2.58, "least_direct_gap_with_spin_orbit_eV": 2.58, "dimensions_of_bonding": 3, "is_polar": false, "nearest_neighbours_Å": {"Bi–O": 2.07, "Zn–O": 2.11}, "neighbours": {"Bi": "4 O (1 at 2.07, 2 at 2.10 and 1 at 2.77 Å) [BiO₃ trigonal pyramid]", "Zn": "6 O (2 at 2.11 and 4 at 2.12 Å) [ZnO₆ octahedron, angles 81 to 99°]", "O1": "2 Bi at 2.10 Å and 1 Zn at 2.11 Å", "O2": "2 Bi at 2.07 and 2.77 Å and 2 Zn at 2.12 Å"}, "shortest_distances_of_other_pairs_Å": {"Zn–Zn": 3.1, "Bi–Zn": 3.49, "Bi–Bi": 3.71}, "lowest_mixture_of_other_formulas": [{"formula": "Bi2O3", "space_group": "P2_1/c", "share_of_atoms": 0.714, "formation_energy_eV_per_atom": -1.284, "structure_is_from": "the Materials Project"}, {"formula": "ZnO", "space_group": "P6_3mc", "share_of_atoms": 0.286, "formation_energy_eV_per_atom": -1.636, "structure_is_from": "the Materials Project"}], "energy_above_that_mixture_meV_per_atom": 49}, "structure": {"cell": {"a": 8.539, "c": 6.209}, "sites": [["Bi", "8h", 0.1602, 0.1709, 0], ["Zn", "4d", 0, 0.5, 0.25], ["O", "8g", 0.1748, 0.6748, 0.25], ["O", "8h", 0.1443, 0.4125, 0]], "relaxed_in": "r²SCAN", "before_relaxation": {"source": "a guess, made by putting other elements into another crystal's structure, and relaxing or resizing it with learned potentials", "space_group": "P4_2/mbc", "cell": {"a": 8.428, "c": 6.32}, "sites": [["Bi", "8h", 0.1614, 0.1671, 0], ["Zn", "4d", 0, 0.5, 0.25], ["O", "8g", 0.1741, 0.6741, 0.25], ["O", "8h", 0.1445, 0.4126, 0]]}}, "notes_on_the_results": {"notes": ["Through its 4 O, Bi shares edges with 2 Zn, and corners with 4 Bi (Bi–O–Bi 125 to 139°) and 2 Zn. Through its 6 O, Zn shares edges with 4 Bi and 2 Zn, and corners with 4 Bi.", "Another structure of this formula, one from the Materials Project in space group C2/m, lies 12 meV per atom above the crystal.", "The relaxed crystal is itself among the listed phases, one built by analogy with a form of ZnSb₂O₄.", "No moments survive from a start with parallel spins.", "The band gap is indirect, from X to a point near k = (0.5, 0.5, 0.14). The least direct gap lies at M. Here k is in the reciprocal axes of the conventional cell.", "Without spin–orbit coupling, a wide gap in r²SCAN of an oxide of Bi is typically within about 10% of the measured edge of absorption."]}, "run_times": {"relaxation_and_ground_state": ["The learned potential PET-MAD, first guess at the structure, which DFT may not use (28 atoms): 18 s on 4 vCPUs (AMD EPYC).", "r²SCAN single point, 3 runs (28 atoms): from 13 s (16 k-points) to 27 s (90 k-points) on 4 vCPUs (AMD EPYC), summing to 66 s.", "r²SCAN relaxation (28 atoms, 24 k-points, 5 steps): 12 s on 16 vCPUs (AMD EPYC).", "r²SCAN single point with band energies, 2 runs (28 atoms, 24 k-points): 15 s (bands at 38 k-points) and 17 s (bands at 60 k-points) on 16 vCPUs (AMD EPYC).", "r²SCAN+SOC single point with band energies, 2 runs (28 atoms, 16 k-points, bands at 12 k-points): 25 to 27 s each on 16 vCPUs (AMD EPYC).", "Together these used 31 vCPU-minutes."]}}